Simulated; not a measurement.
{"formula": "Y2Cu2O2TeS", "space_group": "P4mm", "property": "spin–orbit splittings at the band edges", "method": {"name": "r²SCAN with spin–orbit coupling", "program": "dft", "known_error": "In our tests on 11 semiconductors with no atom heavier than tellurium, r²SCAN's split-off energies were typically 5% under the measured ones (in Carrier and Wei, arXiv:cond-mat/0403409), while its gaps are usually too narrow, and its spin splittings have had only one test against measurement (Sakano et al., arXiv:1205.3005)."}, "notes": ["The bands, and so the gap, were made self-consistent with spin–orbit coupling, with no atom moved.", "The remaining notes are on the crystal's structure and ground state.", "r²SCAN puts Cu's and Ag's filled d levels too high, so such a compound's gap is typically 0.6 to 1.1 eV too narrow, and can close.", "With spin–orbit coupling a gap in r²SCAN is usually too narrow, so it needn't be nearer the real one than the gap without."], "values": {"r²SCAN_gap_without_the_coupling_eV": 1.48, "r²SCAN_gap_with_the_coupling_eV": 1.34, "valence_top_at": "Γ", "conduction_bottom_at": "Γ", "valence_spin_splitting_meV": 0, "valence_spin_splitting_coefficient_α_eV_Å": 0.06, "conduction_spin_splitting_meV": 0, "conduction_spin_splitting_coefficient_α_eV_Å": "under 0.05"}, "structure": {"cell": {"a": 3.901, "c": 8.861}, "sites": [["Y", "1a", 0, 0, 0], ["Y", "1b", 0.5, 0.5, 0.2482], ["Cu", "2c", 0.5, 0, 0.6733], ["O", "2c", 0.5, 0, 0.1242], ["Te", "1a", 0, 0, 0.4635], ["S", "1b", 0.5, 0.5, 0.8219]], "relaxed_in": "r²SCAN", "starting_structure": "a calculated one from the Open Quantum Materials Database"}, "ground_state": {"method": "r²SCAN", "program": "dft", "energy_above_hull_meV_per_atom": 98, "magnetic_order": "none"}, "notes_on_the_results": {"notes": ["Without the coupling, neither edge is a threefold level that lies clear of the other bands, so no split-off energy is given.", "Spins at the valence edge: the band's two branches lie within 1 meV of each other. Near Γ they part by 2αk, with a linear coefficient α of 0.06 eV Å across [0 0 1] and next to nothing along it. The two branches carry next to no spin.", "Spins at the conduction edge: the band's two branches lie within 1 meV of each other. Near Γ they have no splitting that is linear in k, or one with a coefficient under 0.05 eV Å. The fit gives about 0.025, which is too small to be resolved here."]}, "run_times": {"this_property": ["r²SCAN+SOC single point with band energies (8 atoms, 64 k-points, with a search for the band edges over many further k-points): 16 s on 16 vCPUs (AMD EPYC)."]}}